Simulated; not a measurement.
{"formula": "BaAsS3", "space_group": "P2_1/c", "property": "Seebeck coefficient against doping and temperature", "of": {"carriers": "electrons"}, "method": {"name": "Boltzmann equation at a constant relaxation time, on r²SCAN's bands with spin–orbit coupling and without rVV10", "program": "The DFT code and BoltzTraP2 26.3.1", "known_error": "In our only tests with gaps over 1 eV in r²SCAN, on three oxides and TiCoSb, whose gaps reach 2.2 eV, it fell short of all 14 measured coefficients, typically by a third. Our checks add no k-points between the lines that a note describes, so a value can occasionally be off by several times what they show, above all where many bands cross near an edge, as in a supercell."}, "notes": ["Each mass is that of one parabolic band with as many electrons and the same conductivity or Seebeck coefficient.", "The values without an axis are for grains of all orientations side by side. In so low a symmetry the axes are the conductivity's principal ones, which are found anew at each doping and temperature.", "While one sign of carrier conducts, the coefficient depends on how the relaxation time changes with energy, and not on its length. The second set of values has scattering in proportion to the density of states, which in doped crystals missed measurements by more, nearly always falling short, and sometimes had the wrong sign.", "The highest power factor is sought among the dopings of 10¹⁷ to 10²¹ per cm³ that give the coefficient the carriers' own sign, and leave the Fermi level within 0.5 eV of the gap.", "Doping only moves the Fermi level in the static crystal's bands, which is crude at 10²¹ per cm³. Phonon drag and polarons are left out, and whether the crystal can be so doped or so heated isn't calculated.", "The remaining notes are on the crystal's structure and ground state.", "The gap in r²SCAN+rVV10 is typically 20 to 30% too narrow, by our tests."], "values": {"net_doping_per_cm3": [1e+18, 1e+19, 1e+20, 1e+21], "seebeck_coefficient_microvolt_per_K": {"300 K": [-694, -495, -298, -112], "600 K": [-749, -551, -352, -152], "900 K": [-766, -568, -369, -165]}, "seebeck_coefficient_with_scattering_by_density_of_states_microvolt_per_K": {"300 K": [-660, -462, -267, -97], "600 K": [-743, -545, -347, -159], "900 K": [-774, -576, -378, -180]}, "seebeck_coefficient_by_axis_microvolt_per_K": {"best conducting": {"300 K": [-682, -484, -286, -99], "600 K": [-738, -540, -341, -142], "900 K": [-758, -559, -360, -157]}, "second": {"300 K": [-696, -498, -300, -105], "600 K": [-741, -543, -344, -194], "900 K": [-800, -602, -402, -192]}, "third": {"300 K": [-786, -587, -388, -179], "600 K": [-804, -606, -406, -141], "900 K": [-759, -560, -361, -156]}}, "conductivity_over_relaxation_time_1e18_per_ohm_m_s": {"300 K": [0.01, 0.099, 0.98, 8.4], "600 K": [0.0078, 0.078, 0.77, 6.9], "900 K": [0.0064, 0.064, 0.63, 5.8]}, "conductivity_over_relaxation_time_by_axis_1e18_per_ohm_m_s": {"best conducting": {"300 K": [0.022, 0.22, 2.1, 17], "600 K": [0.015, 0.15, 1.5, 13], "900 K": [0.012, 0.12, 1.2, 11]}, "second": {"300 K": [0.0055, 0.055, 0.54, 4.7], "600 K": [0.0042, 0.041, 0.41, 4.1], "900 K": [0.0038, 0.038, 0.38, 3.8]}, "third": {"300 K": [0.0026, 0.026, 0.27, 3.7], "600 K": [0.0037, 0.037, 0.38, 3.6], "900 K": [0.0033, 0.033, 0.33, 2.9]}}, "fermi_level_above_the_conduction_band_bottom_eV": {"300 K": [-0.15, -0.09, -0.03, 0.05], "600 K": [-0.35, -0.23, -0.11, 0.03], "900 K": [-0.57, -0.39, -0.21, -0.01]}, "conductivity_mass_in_electron_masses": {"300 K": [2.8, 2.8, 2.9, 3.4], "600 K": [3.6, 3.6, 3.7, 4.1], "900 K": [4.4, 4.4, 4.4, 4.9]}, "seebeck_mass_in_electron_masses": {"300 K": [4.7, 4.7, 4.7, 4.1], "600 K": [3.6, 3.6, 3.6, 3.1], "900 K": [2.8, 2.8, 2.7, 2.3]}, "highest_power_factor_over_relaxation_time_1e10_W_per_m_K2_s": {"300 K": 12, "600 K": 17, "900 K": 16}, "doping_at_that_power_factor_per_cm3": {"300 K": 4e+20, "600 K": 7e+20, "900 K": 7e+20}, "seebeck_coefficient_at_that_power_factor_microvolt_per_K": {"300 K": -174, "600 K": -190, "900 K": -196}, "gap_of_these_bands_eV": 2.57}, "structure": {"cell": {"a": 6.866, "b": 7.967, "c": 11.944, "beta": 123.69}, "sites": [["Ba", "4e", 0.2004, 0.1068, 0.247], ["As", "4e", 0.1303, 0.6149, 0.0685], ["S", "4e", 0.1118, 0.1971, 0.95], ["S", "4e", 0.2972, 0.6976, 0.9698], ["S", "4e", 0.3517, 0.5114, 0.2665]], "relaxed_in": "r²SCAN+rVV10", "starting_structure": "a calculated one from the Alexandria database"}, "ground_state": {"method": "r²SCAN+rVV10", "program": "dft", "energy_above_hull_meV_per_atom": 5, "magnetic_order": "none"}, "notes_on_the_results": {"notes": ["The bands have a gap of 2.57 eV, against a gap of 2.57 eV without spin–orbit coupling.", "Within 0.3 eV of their bottom, the conduction bands have minima at the zone-boundary point k = (0.5, 0, 0) (one valley) and at the zone-boundary point k = (0, 0.5, 0.5) (one valley, 0.07 eV higher). Here k is in the reciprocal axes of the conventional cell. Valleys with a barrier of under 15 meV between them count as one. Where two bands cross, the interpolation can make the crossing look like a valley.", "The sums count the calculated bands' states within 1.2 eV of the band edges, with BoltzTraP2's limit on the Fermi function's argument (fd._FD_XMAX) set to 60. For the second set, our script finds the mean squared velocity at each energy in bins of 0.005 meV, on up to eight randomly shifted k-meshes.", "BoltzTraP2 interpolated the bands from 461 k-points that symmetry leaves distinct, and misses further points near the edges by about 1 meV. The crystal's lattice planes lie up to 9.9 Å apart, so each k-point near a band edge was put on a line of 12 across the zone, at right angles to those planes. As a check, the sums were repeated with lines of half as many, and with a Fourier series that is smoother from one line to the next, each time with other random shifts. That changes the given tables of Seebeck coefficients and conductivities by 2% or less, with a coefficient's size taken as at least 86 μV/K and at most 500."]}, "run_times": {"this_property": ["r²SCAN single point (20 atoms, 24 k-points): 16 s on 4 vCPUs (AMD EPYC).", "r²SCAN single point (20 atoms, 72 k-points): 11 s on 16 vCPUs (AMD EPYC).", "r²SCAN single point with band energies, 3 runs (20 atoms, 24 k-points): from 13 s (bands at 40 k-points) to 17 s (bands at 54 k-points) on 16 vCPUs (AMD EPYC), summing to 44 s.", "r²SCAN+SOC single point with band energies, 3 runs (20 atoms, 24 k-points): from 44 s (bands at 26 k-points) to 2.4 min (bands at 189 k-points) on 16 vCPUs (Intel Xeon), summing to 4.1 min.", "r²SCAN+SOC single point with band energies, 2 runs (20 atoms, 24 k-points): 3.0 min (bands at 137 k-points) and 3.8 min (bands at 136 k-points) on 16 vCPUs (Intel Xeon).", "BoltzTraP2, band interpolation and Boltzmann transport, 3 runs (20 atoms, 19 bands): from 10 s to 15 s (both of those: 461 irreducible k-points) on 4 vCPUs (AMD EPYC), summing to 35 s.", "BoltzTraP2, band interpolation and search for valleys (20 atoms, 19 bands, 194 irreducible k-points): 2 s on 4 vCPUs (AMD EPYC).", "Together these used 3.2 vCPU-hours."]}}